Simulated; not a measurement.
{"formula": "Sm(SO4)(OH)", "space_group": "P2_1/c", "property": "phonon spectrum", "method": {"name": "harmonic phonons by finite displacements in r²SCAN", "program": "Our DFT code for the forces and phonopy 4.13 for the interpolation, with our own scripts for the force constants and sums", "known_error": "In our tests of r²SCAN on insulators without moments, the highest optical frequency at Γ, without any longitudinal shift, was typically 1.3% from the measured one (91 crystals) and the entropy at 298 K 1.2% (62), with nine in ten within about 6 and 4%, but one soft polar mode was 30% too low."}, "notes": ["The force constants are from frozen waves at 8 distinct wavevectors, on a superlattice that is at least 8 Å across.", "The LO–TO splitting is from Born charges and ε∞ found by perturbation theory in our DFT code with r²SCAN.", "The sums over the modes are given whether or not the crystal survives to each temperature, and leave out anharmonicity and thermal expansion.", "The sums also lack the part of the 4f electrons that are held in the core.", "An instability between the calculated wavevectors could be missed, as could a weak one to a uniform strain.", "The Debye temperature is that of a Debye spectrum with the same mean frequency, and can lie far from the usual one, which rests on the sound waves.", "Wavevectors q are in the reciprocal axes of the conventional cell.", "Our tests of these vibrations against measurement had no crystal with a partly filled 4f shell in the core.", "The remaining notes are on the crystal's structure and ground state.", "Sm is calculated as trivalent, with its 4f electrons held in the core, so their moment and levels are left out. Its PAW file is pslibrary's, regenerated with an added f projector that was set by agreement with VASP.", "Sm's empty 4f level may really lie below the conduction band, and narrow the gap.", "The gap in r²SCAN is usually too narrow, unless a real 4f level lies inside it."], "caution": "Some of these results are doubtful; see the notes after them.", "values": {"has_imaginary_modes": false, "highest_frequency_cm-1": 3684, "optical_frequencies_at_gamma_cm-1": [39, 71, 94, 99, 103, 122, 123, 124, 125, 128, 134, 136, 136, 145, 146, 146, 151, 151, 155, 172, 173, 180, 183, 191, 201, 205, 209, 210, 214, 215, 224, 226, 238, 295, 297, 298, 299, 355, 357, 358, 366, 378, 383, 398, 398, 454, 455, 458, 459, 468, 481, 484, 500, 592, 592, 597, 598, 605, 617, 619, 626, 627, 627, 636, 636, 755, 761, 774, 787, 862, 863, 865, 868, 977, 992, 995, 997, 1063, 1068, 1071, 1072, 1152, 1160, 1163, 1180, 1191, 1191, 1220, 1261, 3676, 3676, 3677, 3684], "frequencies_at_zone_boundary_cm-1": {"q = (0, 1/2, 0)": [26, 26, 45, 45, 76, 76, 100, 100, 114, 114, 125, 125, 132, 132, 141, 141, 145, 145, 146, 146, 151, 151, 175, 175, 185, 185, 195, 195, 206, 206, 214, 214, 225, 225, 254, 254, 297, 297, 299, 299, 358, 358, 368, 368, 385, 385, 398, 398, 455, 455, 459, 459, 472, 472, 495, 495, 592, 592, 598, 598, 615, 615, 623, 623, 627, 627, 637, 637, 758, 758, 785, 785, 862, 862, 867, 867, 991, 991, 996, 996, 1068, 1068, 1072, 1072, 1161, 1161, 1183, 1183, 1200, 1200, 1261, 1261, 3677, 3677, 3684, 3684], "q = (0, 0, 1/2)": [65, 65, 75, 75, 81, 81, 102, 102, 114, 114, 120, 120, 134, 134, 135, 135, 148, 148, 156, 156, 162, 162, 171, 171, 185, 185, 195, 195, 200, 200, 213, 213, 218, 218, 248, 248, 296, 296, 305, 305, 354, 354, 359, 359, 385, 385, 395, 395, 455, 455, 458, 458, 475, 475, 492, 492, 593, 593, 595, 595, 605, 605, 622, 622, 637, 637, 645, 645, 775, 775, 781, 781, 862, 862, 866, 866, 985, 985, 995, 995, 1068, 1068, 1079, 1079, 1152, 1152, 1159, 1159, 1219, 1219, 1254, 1254, 3676, 3676, 3679, 3679], "q = (0, 1/2, 1/2)": [67, 67, 70, 70, 80, 80, 102, 102, 114, 114, 122, 122, 136, 136, 140, 140, 148, 148, 154, 154, 160, 160, 171, 171, 175, 175, 193, 193, 201, 201, 218, 218, 229, 229, 240, 240, 297, 297, 305, 305, 356, 356, 357, 357, 386, 386, 394, 394, 455, 455, 458, 458, 475, 475, 492, 492, 593, 593, 595, 595, 606, 606, 620, 620, 639, 639, 645, 645, 777, 777, 779, 779, 862, 862, 865, 865, 985, 985, 995, 995, 1068, 1068, 1079, 1079, 1154, 1154, 1158, 1158, 1220, 1220, 1254, 1254, 3677, 3677, 3679, 3679], "q = (1/2, 1/2, 1/2)": [73, 73, 83, 83, 94, 94, 103, 103, 128, 128, 128, 128, 141, 141, 145, 145, 152, 152, 156, 156, 165, 165, 169, 169, 184, 184, 196, 196, 203, 203, 213, 213, 215, 215, 234, 234, 293, 293, 304, 304, 353, 353, 354, 354, 402, 402, 406, 406, 434, 434, 435, 435, 474, 474, 483, 483, 602, 602, 604, 604, 617, 617, 626, 626, 631, 631, 631, 631, 758, 758, 761, 761, 875, 875, 879, 879, 985, 985, 1007, 1007, 1078, 1078, 1101, 1101, 1161, 1161, 1167, 1167, 1207, 1207, 1215, 1215, 3676, 3676, 3676, 3676], "q = (1/2, 0, 1/2)": [73, 73, 82, 82, 93, 93, 107, 107, 125, 125, 136, 136, 140, 140, 142, 142, 150, 150, 154, 154, 163, 163, 173, 173, 185, 185, 194, 194, 203, 203, 213, 213, 215, 215, 235, 235, 293, 293, 304, 304, 352, 352, 355, 355, 401, 401, 408, 408, 433, 433, 435, 435, 473, 473, 484, 484, 599, 599, 607, 607, 617, 617, 626, 626, 630, 630, 632, 632, 757, 757, 761, 761, 875, 875, 879, 879, 985, 985, 1007, 1007, 1078, 1078, 1102, 1102, 1158, 1158, 1169, 1169, 1206, 1206, 1216, 1216, 3676, 3676, 3677, 3677], "q = (1/2, 0, 0)": [77, 82, 85, 92, 97, 99, 108, 111, 117, 123, 125, 127, 128, 131, 138, 140, 145, 153, 154, 158, 159, 167, 171, 172, 177, 191, 196, 197, 200, 208, 213, 216, 222, 224, 237, 238, 285, 289, 297, 307, 355, 355, 355, 360, 399, 401, 403, 406, 433, 434, 437, 443, 469, 476, 480, 483, 599, 600, 605, 606, 613, 616, 626, 626, 631, 634, 635, 635, 755, 758, 760, 764, 867, 869, 883, 888, 981, 990, 1006, 1009, 1078, 1079, 1090, 1104, 1145, 1145, 1162, 1174, 1195, 1197, 1230, 1246, 3675, 3675, 3676, 3677], "q = (1/2, 1/2, 0)": [79, 79, 89, 89, 98, 98, 108, 108, 119, 119, 126, 126, 134, 134, 136, 136, 146, 146, 160, 160, 163, 163, 173, 173, 183, 183, 193, 193, 203, 203, 215, 215, 224, 224, 237, 237, 287, 287, 303, 303, 355, 355, 358, 358, 402, 402, 402, 402, 433, 433, 441, 441, 472, 472, 482, 482, 600, 600, 605, 605, 614, 614, 626, 626, 632, 632, 635, 635, 756, 756, 762, 762, 868, 868, 885, 885, 985, 985, 1008, 1008, 1078, 1078, 1097, 1097, 1144, 1144, 1170, 1170, 1195, 1195, 1239, 1239, 3676, 3676, 3677, 3677]}, "dispersion_cm-1": {"(ζ, 0, 0)": {"ζ = 0": [0, 0, 0, 39, 71, 94, 99, 103, 122, 123, 124, 126, 128, 134, 136, 141, 145, "…", 1242, 1261, 3676, 3676, 3677, 3684], "ζ = 1/4*": [54, 55, 62, 91, 95, 97, 103, 104, 113, 118, 123, 125, 127, 133, 135, "…", 1244, 3675, 3676, 3676, 3680], "ζ = 1/2": [77, 82, 85, 92, 97, 99, 108, 111, 117, 123, 125, 127, 128, 131, 137, "…", 1246, 3675, 3675, 3676, 3677]}, "(0, ζ, 0)": {"ζ = 0": [0, 0, 0, 39, 71, 94, 99, 103, 123, 123, 124, 125, 128, 134, 136, 136, 145, "…", 1261, 3676, 3677, 3683, 3684], "ζ = 1/4*": [14, 23, 36, 40, 63, 96, 102, 103, 107, 123, 124, 127, 128, 134, 138, "…", 1261, 3676, 3677, 3684, 3684], "ζ = 1/2": [26, 26, 45, 45, 76, 76, 100, 100, 114, 114, 125, 125, 132, 132, 141, 141, 145, 145, 146, 146, 151, 151, 175, 175, 185, 185, 195, 195, 206, 206, "…", 1183, 1183, 1200, 1200, 1261, 1261, 3677, 3677, 3684, 3684]}, "(0, 0, ζ)": {"ζ = 0": [0, 0, 0, 39, 71, 94, 99, 103, 122, 123, 124, 126, 128, 134, 136, 138, 145, "…", 1254, 1261, 3676, 3677, 3677, 3684], "ζ = 1/4*": [36, 45, 57, 60, 69, 94, 99, 103, 108, 112, 126, 128, 131, 134, 140, "…", 1257, 3676, 3677, 3678, 3682], "ζ = 1/2": [65, 65, 75, 75, 81, 81, 102, 102, 114, 114, 120, 120, 134, 134, 135, 135, 148, 148, 156, 156, 162, 162, 171, 171, 185, 185, 195, 195, 200, 200, "…", 1159, 1159, 1219, 1219, 1254, 1254, 3676, 3676, 3679, 3679]}}, "density_of_states": {"bin_width_cm-1": 200, "percent_of_modes": [29, 19, 12, 14, 7, 11, 3, 0, 0, 0, 0, 0, 0, 0, 0, 0, 0, 0, 4]}, "mean_frequency_cm-1": 624, "mean_frequency_by_element_cm-1": {"Sm": 133, "H": 1685, "S": 698, "O": 495}, "debye_temperature_of_the_mean_frequency_K": 1197, "widest_gap_cm-1": 2412, "branch_groups": [{"branches": 36, "range_cm-1": [0, 267], "kinetic_energy_percent": {"O": 57, "Sm": 32, "S": 10}}, {"branches": 4, "range_cm-1": [285, 340], "kinetic_energy_percent": {"O": 90}}, {"branches": 8, "range_cm-1": [352, 409], "kinetic_energy_percent": {"O": 89}}, {"branches": 4, "range_cm-1": [432, 459], "kinetic_energy_percent": {"O": 99}}, {"branches": 4, "range_cm-1": [468, 500], "kinetic_energy_percent": {"O": 98}}, {"branches": 12, "range_cm-1": [592, 647], "kinetic_energy_percent": {"O": 74, "S": 24}}, {"branches": 4, "range_cm-1": [753, 787], "kinetic_energy_percent": {"H": 87, "O": 13}}, {"branches": 4, "range_cm-1": [862, 888], "kinetic_energy_percent": {"H": 90}}, {"branches": 4, "range_cm-1": [977, 1013], "kinetic_energy_percent": {"O": 82, "S": 16}}, {"branches": 4, "range_cm-1": [1063, 1120], "kinetic_energy_percent": {"O": 71, "S": 28}}, {"branches": 8, "range_cm-1": [1144, 1263], "kinetic_energy_percent": {"O": 57, "S": 42}}, {"branches": 4, "range_cm-1": [3675, 3684], "kinetic_energy_percent": {"H": 94}}], "zero_point_energy_meV_per_atom": 116.0, "vibrational_free_energy_meV_per_atom": {"50 K": 116, "100 K": 114, "200 K": 106, "298 K": 92, "600 K": 18, "1000 K": -129}, "vibrational_entropy_J_per_K_mol_atoms": {"50 K": 1.3, "100 K": 4.6, "200 K": 11.2, "298 K": 16.8, "600 K": 29.5, "1000 K": 40.6}, "isochoric_heat_capacity_J_per_K_mol_atoms": {"50 K": 2.8, "100 K": 7.0, "200 K": 12.2, "298 K": 15.6, "600 K": 20.6, "1000 K": 22.7}, "isochoric_specific_heat_at_298_K_J_per_g_K": 0.472, "mean_on_site_force_constant_N_per_m": {"Sm": 208, "H": 278, "S": 1259, "O": 374}, "rms_displacement_along_one_axis_at_298_K_Å": null, "rms_displacement_along_one_axis_at_0_K_Å": null, "rms_displacement_by_axis_at_298_K_Å": null}, "structure": {"cell": {"a": 4.442, "b": 12.347, "c": 6.966, "beta": 111.25}, "sites": [["Sm", "4e", 0.165, 0.0629, 0.302], ["H", "4e", 0.2113, 0.6542, 0.9774], ["S", "4e", 0.4087, 0.1466, 0.8891], ["O", "4e", 0.1978, 0.0686, 0.9498], ["O", "4e", 0.2318, 0.2483, 0.8228], ["O", "4e", 0.2357, 0.5837, 0.0429], ["O", "4e", 0.295, 0.6655, 0.4344], ["O", "4e", 0.4757, 0.0978, 0.7152]], "relaxed_in": "r²SCAN", "starting_structure": "a measured one from the Crystallography Open Database"}, "ground_state": {"method": "r²SCAN", "program": "our DFT code", "energy_above_hull_meV_per_atom": 0, "magnetic_order_without_4f_moments": "none"}, "notes_on_the_results": {"notes": ["No mode is imaginary at the wavevectors that were calculated. Between them the interpolation dips to 10i cm⁻¹ in a few modes, which is probably its own error. Calculated directly at q = (1/8, 0, −1/4), where it gave 4i, the lowest mode is 28 cm⁻¹.", "The optical frequencies at Γ are without the shift of the longitudinal modes, which takes none above the highest.", "The zone's boundary is listed only where a wave doubles the cell. The softest mode there has 59% of its kinetic energy on Sm, 29% on O and 12% on S, and moves the atoms mostly along c.", "The displacements are unsettled and may be far off, and the sums at 50 to 200 K are less sure than the rest, since they rest on the longest waves, which the interpolation makes too soft.", "The dispersion's lines are in the reciprocal axes of the conventional cell, and run from Γ up to the wave that doubles the primitive cell. A point with * is interpolated, which is least sure for the lowest branches, and can make a real mode imaginary. At ζ = 0 the longitudinal modes have their shift for that direction. On a superlattice under 10 Å across, a low mode with * can be off by half or more, as one was in our test of HfVGe. Here the interpolation may well make the lowest modes too soft. Only the lowest and the highest modes are listed, and … stands for the rest."]}, "run_times": {"this_property": ["Our DFT code, r²SCAN single point, 243 runs: from 14 s (32 atoms, 48 k-points) to 2.9 min (256 atoms, 6 k-points) on 16 vCPUs (AMD EPYC), summing to 2.9 h.", "Our DFT code, r²SCAN DFPT permittivity and Born charges with their ground state (32 atoms, 30 k-points): 2.4 min on 16 vCPUs (AMD EPYC).", "phonopy, phonon spectrum and thermal properties from given force constants (32 atoms): 10 s on 4 vCPUs (AMD EPYC).", "phonopy, phonon density of states from given force constants (32 atoms): 4 s on 4 vCPUs (AMD EPYC).", "phonopy, phonon dispersion from given force constants (32 atoms): 2 s on 4 vCPUs (AMD EPYC).", "Together these used 48 vCPU-hours."]}}